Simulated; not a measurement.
{"formula": "Na2MnSe2", "space_group": "Ibam", "property": "refractive index and optical absorption", "method": {"name": "r²SCAN+rVV10 by independent particles, moved to HSE06's gap, without excitons, local fields, phonons or spin–orbit coupling", "program": "dft", "known_error": "We have no test on magnets, and in our tests on 54 other crystals with direct gaps over 1.2 eV, it missed the refractive index measured below the gap by 3% on average."}, "notes": ["In a magnet one shift for all transitions is crude, and those within an ion's own shell, which colour many such crystals, are missing.", "The onsets share the error of HSE06's gap. In our tests on eight chalcogenides of divalent manganese, HSE06 missed the measured gap by 0.3 eV on average, and was about 1 eV too narrow in the one oxide.", "The remaining notes are on the crystal's structure and ground state.", "Without a U, the gap in r²SCAN+rVV10 of a compound with moments on an open d shell can be several times too narrow.", "r²SCAN+rVV10 can choose the wrong magnetic order, or give one to a crystal that really has none."], "values": {"refractive_index_at_long_wavelengths": 2.18, "electronic_permittivity": 4.75, "refractive_index_at_589_nm": 2.32, "refractive_index_at_589_nm_by_polarisation": {"along a": 2.32, "along b": 2.24, "along c": 2.39}, "birefringence_at_long_wavelengths": 0.126, "birefringence_at_589_nm": 0.156, "abbe_number": 11, "onset_of_direct_absorption_at_1_per_μm_eV": 3.2, "onset_above_band_gap_eV": 0.19, "onset_of_direct_absorption_at_10_per_μm_eV": 3.42, "direct_absorption_at_589_nm_per_μm": 0, "efficiency_of_an_ideal_solar_cell_0.5_μm_thick_by_direct_absorption_percent": 2.6}, "structure": {"cell": {"a": 6.757, "b": 11.708, "c": 5.946}, "sites": [["Na", "8j", 0.1523, 0.3591, 0], ["Mn", "4a", 0, 0, 0.25], ["Se", "8j", 0.2216, 0.1154, 0]], "relaxed_in": "r²SCAN+rVV10", "starting_structure": "a calculated one from the Alexandria database"}, "ground_state": {"method": "r²SCAN+rVV10", "program": "dft", "energy_above_hull_meV_per_atom": 0, "magnetic_order": "antiferromagnetic"}, "notes_on_the_results": {"notes": ["Every transition is moved up by 0.59 eV, which makes the least direct gap 3.15 eV, as in HSE06. The band gap in HSE06 is 3.01 eV, and without phonons nothing is absorbed between the two.", "The transition across r²SCAN+rVV10's least direct gap, at Γ, is allowed: its Kane energy 2|p|²/m is 1.54 eV, as a mean over polarisations (0.00 along a, 4.6 along b and 0.00 along c). Another strong transition lies only 0.13 eV higher, and isn't counted.", "Some polarisation reaches 1 per μm at 3.15 eV, and at 3.35 eV all of them do, a spread of 0.20 eV. By axis, it is first reached at 3.28 eV along a, 3.15 eV along b and 3.35 eV along c.", "Up to 10 eV, the mean ε₂, smoothed by 0.1 eV, has peaks of 4.8 at 4.3 eV, 5.5 at 5.2 eV and 7.0 at 7.5 eV.", "Sunlight (AM1.5G) offers 1.8 mA/cm² above the band gap of 3.01 eV, of which a film 500 nm thick on a mirror, with no reflection at its front, absorbs 1.1 by direct transitions. With only the radiative loss of a perfect absorber with that gap, a film's efficiency would be 2.6%."]}, "run_times": {"this_property": ["HSE06 single point with band energies (10 atoms, 32 k-points, bands at 6 k-points, spin-polarised): 36 s on 16 vCPUs (AMD EPYC).", "r²SCAN+rVV10 single point with independent-particle optics (10 atoms, 200 k-points, 100-point k-mesh for the optics, 119 bands, k·p interpolation between the k-points, spin-polarised): 55 s on 16 vCPUs (AMD EPYC).", "r²SCAN+rVV10 single point with independent-particle optics (10 atoms, 200 k-points, 1 k-point for the optics, 30 empty bands, spin-polarised): 48 s on 16 vCPUs (AMD EPYC).", "Together these used 37 vCPU-minutes."]}}